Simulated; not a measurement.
{"formula": "SrSc2Te4", "space_group": "Pnma", "property": "Bader charges", "method": {"name": "r²SCAN+rVV10, with Bader's analysis of the density", "program": "our DFT code", "known_error": "In our tests on over 100 crystals, our DFT code's and VASP's mean charges of an element differed by 0.01 e in the median, and by about 0.3 e at most, in perchlorates, where our DFT code's match a calculation with all the electrons."}, "notes": ["Sites are numbered by element in the order of the structure's list, and are given only where an element's atoms differ by 0.05 e or more.", "A Bader charge is not an oxidation state: in a salt it's usually smaller, and in an alloy it also counts how the atoms share the space.", "Our own script averages the atoms' charges, and gives any maximum of the density on a bond between two like atoms of a non-metal or metalloid to those atoms.", "The values leave out spin–orbit coupling.", "The remaining notes are on the crystal's structure and ground state.", "Without spin–orbit coupling, a narrow gap in r²SCAN+rVV10 of a compound of Sb, Te, Hg or Tl can be too wide as well as too narrow.", "With spin–orbit coupling a gap in r²SCAN+rVV10 is usually too narrow, so it needn't be nearer the real one than the gap without."], "caution": "The crystal's structure or ground state is in some doubt; see the notes after the results.", "structure": {"cell": {"a": 13.203, "b": 4.229, "c": 15.368}, "sites": [["Sr", "4c", 0.238, 0.25, 0.1729], ["Sc", "4c", 0.0536, 0.25, 0.3883], ["Sc", "4c", 0.0845, 0.25, 0.9059], ["Te", "4c", 0.0933, 0.25, 0.5735], ["Te", "4c", 0.2981, 0.25, 0.8424], ["Te", "4c", 0.3757, 0.25, 0.5324], ["Te", "4c", 0.4682, 0.25, 0.2857]], "relaxed_in": "r²SCAN+rVV10", "starting_structure": "a calculated one from the Materials Project"}, "values": {"mean_charges_e": {"Sr": 1.49, "Sc": 1.7, "Te": -1.22}, "charges_of_unlike_sites_e": {"Te1": -1.2, "Te2": -1.27, "Te3": -1.23, "Te4": -1.2}, "mean_basin_volumes_Å3": {"Sr": 20.3, "Sc": 11.9, "Te": 42.6}}, "ground_state": {"method": "r²SCAN+rVV10", "program": "our DFT code", "energy_above_hull_meV_per_atom": 0, "magnetic_order": "none"}, "notes_on_the_results": {"notes": ["The remaining notes are on the crystal's structure and ground state.", "The ground state's band edges weren't searched for again with spin–orbit coupling, so its gap with that may be too wide."]}, "run_times": {"this_property": ["Our DFT code, r²SCAN+rVV10 single point with Bader charges (28 atoms, 60 k-points): 40 s on 16 vCPUs (AMD EPYC)."]}}